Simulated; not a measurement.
{"formula": "HgGa2Se3S", "space_group": "P1", "property": "relaxed structure and formation energy", "method": {"name": "r²SCAN+rVV10", "program": "dft"}, "notes": ["A learned potential took the relaxation's first steps, and DFT finished it. No distortion of lower symmetry was looked for, except any that an order of spins or orbitals brings, so the crystal may be unstable against one.", "The values with spin–orbit coupling rest on a further run, with no atom moved. All the others leave it out.", "The hull is built from a list of measured and predicted phases of these elements, in the same method. Most of those were relaxed by a learned potential and then loosely by DFT, which in a few left the potential's cell as it was.", "A label such as Ga1 counts that element's sites, in the structure's order.", "Our list of phases has no other structure of this formula, so none was compared.", "The gap in r²SCAN+rVV10 is typically 20 to 30% too narrow, by our tests."], "values": {"formation_energy_eV_per_atom": -0.614, "energy_above_hull_meV_per_atom": 3, "cohesive_energy_eV_per_atom": 3.18, "band_gap_eV": 1.53, "gap_is_direct": true, "least_direct_gap_eV": 1.53, "density_g_per_cm3": 5.84, "volume_Å3_per_atom": 24.73, "magnetic_order": "none", "formation_energy_with_spin_orbit_eV_per_atom": -0.617, "band_gap_with_spin_orbit_eV": 1.45, "least_direct_gap_with_spin_orbit_eV": 1.45, "dimensions_of_bonding": 3, "is_polar": true, "nearest_neighbours_Å": {"Ga–S": 2.29, "Ga–Se": 2.41, "Hg–S": 2.58}, "neighbours": {"Hg": "1 S at 2.58 Å and 3 Se (1 at 2.64, 1 at 2.65 and 1 at 2.66 Å) [HgSSe₃ tetrahedron]", "Ga1 and Ga2": "1 S at 2.29 Å and 3 Se at 2.41 to 2.42 Å [GaSSe₃ tetrahedron, angles 102 to 121°]", "Se1, Se2 and Se3": "2 Ga at 2.41 to 2.42 Å and 1 Hg at 2.64 to 2.66 Å", "S": "2 Ga at 2.29 Å (112° apart) and 1 Hg at 2.58 Å"}, "shortest_distances_of_other_pairs_Å": {"Ga–Ga": 3.79, "Hg–Ga": 3.86}, "lowest_mixture_of_other_formulas": [{"formula": "HgGa2Se4", "space_group": "I-4", "share_of_atoms": 0.75, "formation_energy_eV_per_atom": -0.596, "structure_is_from": "the Materials Project"}, {"formula": "HgGa2S4", "space_group": "I-4", "share_of_atoms": 0.25, "formation_energy_eV_per_atom": -0.678, "structure_is_from": "the Materials Project"}], "energy_above_that_mixture_meV_per_atom": 3}, "structure": {"cell": {"a": 5.682, "b": 5.729, "c": 6.647, "alpha": 115.34, "beta": 114.49, "gamma": 90.75}, "sites": [["Hg", "1a", 0, 0, 0], ["Ga", "1a", 0.2508, 0.741, 0.4942], ["Ga", "1a", 0.4926, 0.4952, 0.0028], ["Se", "1a", 0.1141, 0.576, 0.7174], ["Se", "1a", 0.5998, 0.1371, 0.7192], ["Se", "1a", 0.8617, 0.8769, 0.2837], ["S", "1a", 0.3974, 0.4049, 0.2683]], "relaxed_in": "r²SCAN+rVV10", "before_relaxation": {"source": "a calculated one from the Open Quantum Materials Database", "space_group": "P1", "cell": {"a": 5.78, "b": 5.832, "c": 6.771, "alpha": 115.45, "beta": 114.2, "gamma": 90.8}, "sites": [["Hg", "1a", 0, 0, 0], ["Ga", "1a", 0.2515, 0.7392, 0.4943], ["Ga", "1a", 0.4939, 0.4946, 0.0037], ["Se", "1a", 0.119, 0.5769, 0.7204], ["Se", "1a", 0.6, 0.134, 0.7205], ["Se", "1a", 0.8648, 0.8731, 0.2837], ["S", "1a", 0.3957, 0.4047, 0.2664]]}}, "notes_on_the_results": {"notes": ["Through its 3 Se and 1 S, Hg shares corners with 8 Ga. Through its 3 Se and 1 S, each Ga shares corners with 4 Hg and 4 Ga (Ga–S/Se–Ga 109 to 112°).", "The formation energy is relative to solid Hg, α-Ga, trigonal Se and orthorhombic S₈.", "No moments survive from a start with parallel spins.", "The band gap is direct, at Γ."], "on_the_method": {"known_error": "On compounds with a large volume per atom in our tests, it missed measured formation enthalpies by 0.06 eV per atom and volumes by 1.7% on average. Its competing phases and elements may have used any of our builds. Put on one zero, their energies agreed within 0.13 meV per atom in nine of ten, but about one magnetic run in fifty ended in another state."}}, "run_times": {"relaxation_and_ground_state": ["The learned potential PET-MAD, first guess at the structure, which DFT may not use (7 atoms): 8 s on 4 vCPUs (AMD EPYC).", "r²SCAN+rVV10 single point, 2 runs (7 atoms): 6 s (45 k-points) and 17 s (4×4×4 k-mesh, spin-polarised) on 4 vCPUs (Intel Xeon).", "r²SCAN+rVV10 single point (7 atoms, 280 k-points): 10 s on 16 vCPUs (Intel Xeon).", "r²SCAN+rVV10 relaxation (7 atoms, 4×4×4 k-mesh, 6 steps): 27 s on 16 vCPUs (Intel Xeon).", "r²SCAN+rVV10 single point with band energies (7 atoms, 4×4×4 k-mesh, bands at 202 k-points): 14 s on 16 vCPUs (AMD EPYC).", "r²SCAN+rVV10 single point with band energies (7 atoms, 4×4×4 k-mesh, bands at 7 k-points): 8 s on 4 vCPUs (Intel Xeon).", "r²SCAN+rVV10+SOC single point with band energies (7 atoms, 45 k-points, bands at 11 k-points): 13 s on 16 vCPUs (Intel Xeon).", "Together these used 20 vCPU-minutes."]}}